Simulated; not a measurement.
{"material": "MoTe₂ on BiBrTe", "family": "stacked monolayers of unlike semiconductors", "design": {"first": "BiBrTe", "second": "MoTe2"}, "what": "The band offsets of one monolayer on another. The barrier for an electron is the second sheet's conduction edge less the first's, and for a hole the first's valence edge less the second's. Where a sheet's two faces are of different elements, the one named last faces the other sheet. A polar sheet's free structure may be given either way up. No sheet's stability was tested. Structures are Cartesian, in Å.", "method": "The programs are VASP 6.6.1 (our patched build r9) and our DFT code, both without spin polarisation. Each free sheet is relaxed in r²SCAN+rVV10 in VASP, within its structure type, after a rough relaxation in PBEsol. Its band edges against the vacuum are from HSE06 in VASP, plus a shift by spin–orbit coupling. Its r²SCAN edges, which are given for comparison, are also VASP's, without the coupling. For BiBrTe, the spin–orbit shift is the difference between HSE06's bands with and without the coupling, in our DFT code. That sheet's bands are then interpolated onto a finer k-mesh, with the help of r²SCAN's bands with the coupling, also from our DFT code. The rise in the vacuum level across BiBrTe is from HSE06 in VASP, plus what the coupling adds to it in our DFT code's HSE06. For MoTe₂, the spin–orbit shift is from r²SCAN in VASP. A slightly strained common cell gives the spacing, the binding and the dipole that joining makes, which is added to the offsets. The stack is relaxed in r²SCAN+rVV10 in VASP, with no dipole correction, and then in our DFT code, with a dipole correction, to forces of 0.03 eV/Å. Its binding and dipole are from single points in r²SCAN+rVV10 in our DFT code, with a dipole correction and without spin–orbit coupling. The common cell stands for a twisted or incommensurate stack, on which the spacing and binding depend. The sheets' mixing of states and screening of each other are left out, as are excitons, and an alloy is one ordered cell. The check against measurements used only VASP, with spin–orbit shifts from r²SCAN, so the steps in our DFT code are untested against measurement.", "check_against_measurements": {"summary": "No barrier for electrons was scored against a measurement in this family. Five between dichalcogenides of Mo, W or Pt were missed by 0.07 eV on average (Baranowski 2017, Li 2021, Catanzaro 2023, Zhao 2024, Zhang 2025). The one that was found for another sheet, from MoS₂ into BN, is converted from two measurements for holes that disagree (Xing 2020, Huberich 2026), and the calculation is 1.3 eV under their mean. The barrier for holes failed its check, mostly through doubtful measurements that it missed by up to 2.8 eV, as from WSe₂ into SnS₂ (Zribi 2019). It was 0.4 to 0.5 eV too small into BN from three dichalcogenides (Ulstrup 2019, Sushko 2020, Magorrian 2022), and 0.4 too large from MoSe₂ into PbI₂ (Xiao 2020). From WS₂ into GaS it is 0.97 eV, against 0.58 for stoichiometric GaS and 0.92 for a sulphur-poor film (Lu 2021). The least change below is a guess from those misses. No binding energy was checked.", "properties": {"barrier for electrons": {"bar": "unchecked", "least_change_taken_as_resolved": "0.6 eV"}}, "failed": {"barrier for holes": "an error in a change of 1.12 eV, against a bar of 0.35 and 1.07 for predicting no change, mostly through three doubtful measurements among nine"}}, "first": {"name": "BiBrTe", "formula": "BiTeBr", "structure_type": "octahedra, like CdI₂", "edges_against_the_facing_vacuum_eV": {"r2SCAN": {"valence": -5.971, "conduction": -3.974}, "HSE06": {"valence": -6.179, "conduction": -3.907}, "HSE06_with_spin_orbit_shift": {"valence": -5.849, "conduction": -4.624}}, "edges_in_this_cell's_zone": ["0.24 Å⁻¹ from Γ", "Γ"], "gap_eV": 1.226, "least_direct_gap_eV": 1.325, "vacuum_rise_from_far_to_facing_side_eV": -1.069, "before_relaxing": {"symbols": ["Br", "Bi", "Te"], "cell": [[4.0326, 0.0, 0.0], [-2.0163, 3.492334, 0.0], [0.0, 0.0, 17.483081]], "positions": [[0.0, 2.328223, 7.0], [0.0, 0.0, 8.591157], [2.0163, 1.164111, 10.483081]]}, "relaxed": {"symbols": ["Br", "Bi", "Te"], "cell": [[4.280194, 0.0, 0.0], [-2.140097, 3.706757, 0.0], [0.0, 0.0, 17.579722]], "positions": [[-0.0, 2.471171, 7.0], [-0.0, 0.0, 8.828595], [2.140097, 1.235586, 10.579722]]}}, "second": {"name": "MoTe2", "formula": "MoTe2", "structure_type": "trigonal prisms, like MoS₂", "edges_against_the_facing_vacuum_eV": {"r2SCAN": {"valence": -5.036, "conduction": -3.867}, "HSE06": {"valence": -5.216, "conduction": -3.713}, "HSE06_with_spin_orbit_shift": {"valence": -5.084, "conduction": -3.716}}, "edges_in_this_cell's_zone": ["K", "K"], "gap_eV": 1.367, "least_direct_gap_eV": 1.367, "vacuum_rise_from_far_to_facing_side_eV": 0.0, "before_relaxing": {"symbols": ["Te", "Mo", "Te"], "cell": [[3.5894, 0.0, 0.0], [-1.7947, 3.108512, 0.0], [0.0, 0.0, 17.58497]], "positions": [[0.0, 2.072341, 7.0], [0.0, 0.0, 8.792485], [0.0, 2.072341, 10.58497]]}, "relaxed": {"symbols": ["Te", "Mo", "Te"], "cell": [[3.542262, 0.0, 0.0], [-1.771131, 3.067689, 0.0], [0.0, 0.0, 17.591053]], "positions": [[-0.0, 2.045126, 7.0], [-0.0, 0.0, 8.795526], [-0.0, 2.045126, 10.591053]]}}, "alignment": "type II, with electrons in BiBrTe and holes in MoTe₂, 0.49 eV apart", "barriers_from_first_into_second_eV": {"electron": 0.877, "hole": -0.735}, "stack": {"principal_strains": [[-0.0027, -0.0027], [0.0027, 0.0027]], "spacing_A": 3.763, "rigid_binding_meV_per_A2": 14.04, "rise_of_second_sheet_by_the_dipole_eV": -0.031, "before_relaxing": {"symbols": ["Br", "Bi", "Te", "Br", "Bi", "Te", "Br", "Bi", "Te", "Br", "Bi", "Te", "Br", "Bi", "Te", "Br", "Bi", "Te", "Br", "Bi", "Te", "Br", "Bi", "Te", "Br", "Bi", "Te", "Te", "Mo", "Te", "Te", "Mo", "Te", "Te", "Mo", "Te", "Te", "Mo", "Te", "Te", "Mo", "Te", "Te", "Mo", "Te", "Te", "Mo", "Te", "Te", "Mo", "Te", "Te", "Mo", "Te", "Te", "Mo", "Te", "Te", "Mo", "Te", "Te", "Mo", "Te", "Te", "Mo", "Te"], "cell": [[12.806241, 0.0, 0.0], [-6.40312, 11.09053, 0.0], [0.0, 0.0, 24.752775]], "positions": [[0.0, 2.464562, 7.0], [0.0, 0.0, 8.828595], [2.134374, 1.232281, 10.579722], [-2.134373, 6.161405, 7.0], [-2.134373, 3.696843, 8.828595], [0.0, 4.929125, 10.579722], [-4.268747, 9.858249, 7.0], [-4.268747, 7.393687, 8.828595], [-2.134373, 8.625968, 10.579722], [4.268747, 2.464562, 7.0], [4.268747, 0.0, 8.828595], [6.40312, 1.232281, 10.579722], [2.134374, 6.161405, 7.0], [2.134374, 3.696843, 8.828595], [4.268747, 4.929125, 10.579722], [0.0, 9.858249, 7.0], [0.0, 7.393687, 8.828595], [2.134374, 8.625968, 10.579722], [8.537494, 2.464562, 7.0], [8.537494, 0.0, 8.828595], [10.671867, 1.232281, 10.579722], [6.403121, 6.161405, 7.0], [6.403121, 3.696843, 8.828595], [8.537494, 4.929125, 10.579722], [4.268747, 9.858249, 7.0], [4.268747, 7.393687, 8.828595], [6.403121, 8.625968, 10.579722], [9.175859, 1.30749, 17.752775], [10.653502, 2.729353, 15.957249], [9.175859, 1.30749, 14.161722], [6.713121, 3.866843, 17.752775], [8.190764, 5.288706, 15.957249], [6.713121, 3.866843, 14.161722], [5.728025, 0.454373, 17.752775], [7.205668, 1.876235, 15.957249], [5.728025, 0.454373, 14.161722], [4.250382, 6.426197, 17.752775], [5.728025, 7.848059, 15.957249], [4.250382, 6.426197, 14.161722], [3.265286, 3.013726, 17.752775], [4.74293, 4.435589, 15.957249], [3.265286, 3.013726, 14.161722], [-4.122929, 10.691785, 17.752775], [3.757834, 1.023118, 15.957249], [-4.122929, 10.691785, 14.161722], [1.787643, 8.98555, 17.752775], [3.265287, 10.407413, 15.957249], [1.787643, 8.98555, 14.161722], [0.802548, 5.573079, 17.752775], [2.280191, 6.994942, 15.957249], [0.802548, 5.573079, 14.161722], [-0.182548, 2.160608, 17.752775], [1.295096, 3.582471, 15.957249], [-0.182548, 2.160608, 14.161722], [5.235477, 9.838667, 17.752775], [0.31, 0.17, 15.957249], [5.235477, 9.838667, 14.161722], [-1.660191, 8.132432, 17.752775], [-0.182548, 9.554295, 15.957249], [-1.660191, 8.132432, 14.161722], [10.160955, 4.719961, 17.752775], [-1.167643, 6.141824, 15.957249], [10.160955, 4.719961, 14.161722], [7.698216, 7.279314, 17.752775], [-3.630382, 8.701177, 15.957249], [7.698216, 7.279314, 14.161722]]}, "relaxed": {"symbols": ["Br", "Bi", "Te", "Br", "Bi", "Te", "Br", "Bi", "Te", "Br", "Bi", "Te", "Br", "Bi", "Te", "Br", "Bi", "Te", "Br", "Bi", "Te", "Br", "Bi", "Te", "Br", "Bi", "Te", "Te", "Mo", "Te", "Te", "Mo", "Te", "Te", "Mo", "Te", "Te", "Mo", "Te", "Te", "Mo", "Te", "Te", "Mo", "Te", "Te", "Mo", "Te", "Te", "Mo", "Te", "Te", "Mo", "Te", "Te", "Mo", "Te", "Te", "Mo", "Te", "Te", "Mo", "Te", "Te", "Mo", "Te"], "cell": [[12.806241, 0.0, 0.0], [-6.40312, 11.09053, 0.0], [0.0, 0.0, 24.982649]], "positions": [[-0.006715, 2.457652, 7.039971], [0.003883, -0.000461, 8.875201], [2.139038, 1.241175, 10.634852], [-2.137274, 6.143223, 7.02734], [-2.143098, 3.692988, 8.862979], [-0.023617, 4.925918, 10.615676], [-4.257784, 9.871563, 7.035055], [8.529719, 7.396517, 8.851684], [-2.144326, 8.642665, 10.59974], [4.248745, 2.484094, 7.025899], [4.269736, 0.015117, 8.858913], [6.425006, 1.249635, 10.609699], [2.128992, 6.164361, 7.030431], [2.129876, 3.693584, 8.868046], [4.275309, 4.916768, 10.620031], [-0.003106, 9.862551, 7.034543], [-0.007498, 7.389526, 8.848077], [2.142795, 8.605895, 10.593794], [8.530822, 2.444527, 7.02176], [8.549302, -4.2e-05, 8.855634], [10.677958, 1.227948, 10.630094], [6.416983, 6.165191, 7.008631], [6.406617, 3.701223, 8.845861], [8.523881, 4.937312, 10.62143], [4.28856, 9.857166, 7.03406], [4.276267, 7.381327, 8.849006], [6.401689, 8.612974, 10.624864], [9.170988, 1.317365, 17.958069], [10.652657, 2.726172, 16.158317], [9.161098, 1.303571, 14.377319], [6.709369, 3.872368, 17.945911], [8.193177, 5.283357, 16.152729], [6.708843, 3.861736, 14.357894], [5.716982, 0.46697, 17.971091], [7.195497, 1.876113, 16.167002], [5.718444, 0.43401, 14.394819], [4.266469, 6.427562, 17.957191], [5.733536, 7.853306, 16.159007], [4.243831, 6.444297, 14.374578], [3.26739, 3.019685, 17.950054], [4.742201, 4.441251, 16.153906], [3.264674, 3.013109, 14.365561], [-4.129296, 10.690785, 17.954534], [3.750693, 1.022398, 16.167735], [-4.11913, 10.67785, 14.373376], [1.794729, 8.991797, 17.985072], [3.263285, 10.413742, 16.180865], [1.775008, 8.993704, 14.415267], [0.81073, 5.565112, 17.97117], [2.286026, 7.002652, 16.190527], [0.815338, 5.589552, 14.396004], [-0.182505, 2.15882, 17.946794], [1.298069, 3.583951, 16.163433], [-0.179169, 2.164551, 14.363207], [5.24399, 9.841296, 17.954152], [0.310381, 0.170511, 16.156349], [5.223163, 9.846534, 14.371936], [-1.668233, 8.122174, 17.980703], [-0.186909, 9.55308, 16.205279], [-1.644185, 8.123836, 14.409119], [-2.652103, 4.708574, 17.954966], [-1.161237, 6.134406, 16.186524], [-2.629304, 4.721207, 14.371498], [7.697728, 7.269532, 17.950288], [-3.628015, 8.694205, 16.173556], [7.70765, 7.278047, 14.364872]]}}, "run_times": ["HSE06 bands of a free sheet in our DFT code, on 12×12 k-points (3 atoms): 24 s on 16 vCPUs (Intel Xeon).", "HSE06 bands of a free sheet with spin–orbit coupling in our DFT code, on 12×12 k-points (3 atoms): 322 s on 16 vCPUs (AMD EPYC).", "r²SCAN bands of a free sheet with spin–orbit coupling in our DFT code, on 24×24 k-points (3 atoms): 55 s on 16 vCPUs (Intel Xeon).", "relaxation in r²SCAN+rVV10, in our DFT code (66 atoms): 32 s on 16 vCPUs (AMD EPYC).", "single point in r²SCAN+rVV10, in our DFT code (66 atoms): 37 s on 16 vCPUs (AMD EPYC).", "single point in r²SCAN+rVV10, in our DFT code, 2 runs (27 to 39 atoms): 54 to 58 s each on 8 vCPUs (Intel Xeon)."]}